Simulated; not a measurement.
{"formula": "HfZr2Au4Sn4", "space_group": "I-42m", "property": "Mössbauer parameters", "of": {"nucleus": "119Sn"}, "method": {"name": "r²SCAN", "program": "dft", "known_error": "In our tests its isomer shifts missed 27 measured ones by 0.12 mm/s on average, and its splittings were typically a quarter off, and too large for tin(II)."}, "notes": ["The parameters are for atoms at rest. Velocities are for the γ ray of 23.87 keV. The splitting has the sign of eQVzz, for the excited level's tabulated quadrupole moment Q of −132 mb (Stone, IAEA, INDC(NDS)-0833, 2021). A site's number counts its element's sites in the structure's order.", "The isomer shift is against CaSnO₃ or SnO₂, from the density at the nucleus by a straight line that is fitted to the measured shifts of 27 sites. How well it ranks similar crystals hasn't been tested.", "Spin–orbit coupling is left out, which can move the gradients at and beside Hf, Au and Sn. In our tests it moved some heavy elements' by next to nothing, and Bi's in Bi₂Se₃ by over half.", "Where the asymmetry is near 1, the signs and Vzz's axis say little.", "The remaining notes are on the crystal's structure and ground state.", "In an intermetallic compound, boride, carbide or silicide of a transition metal, the gap in r²SCAN can be too wide as well as too narrow."], "values": {"sites": {"Sn1": {"isomer_shift_mm_per_s": 1.68, "quadrupole_splitting_mm_per_s": -0.92, "Vzz_1e21_V_per_m2": 11.1, "asymmetry": 0.13, "Vzz_axis": "at right angles to c"}, "Sn2": {"isomer_shift_mm_per_s": 1.71, "quadrupole_splitting_mm_per_s": 1.05, "Vzz_1e21_V_per_m2": -11.5, "asymmetry": 0.81, "Vzz_axis": "at right angles to c"}}, "mean_isomer_shift_mm_per_s": 1.69}, "structure": {"cell": {"a": 6.431, "c": 12.877}, "sites": [["Hf", "2a", 0, 0, 0], ["Zr", "4d", 0, 0.5, 0.25], ["Au", "8i", 0.2375, 0.2375, 0.1267], ["Sn", "4c", 0, 0.5, 0], ["Sn", "4e", 0, 0, 0.2661]], "relaxed_in": "r²SCAN", "starting_structure": "a calculated one from the Open Quantum Materials Database"}, "ground_state": {"method": "r²SCAN", "program": "dft", "energy_above_hull_meV_per_atom": 0, "magnetic_order": "none"}, "notes_on_the_results": {"notes": ["By Löwdin's projections, Sn1's valence shell holds 1.50 s and 3.14 p electrons, of which the p orbital along the axis of Vzz holds 0.95 electrons, and the two across it 1.09 each on average; Sn2's valence shell holds 1.50 s and 3.14 p electrons, of which the p orbital along the axis of Vzz holds 1.14 electrons, and the two across it 1.00 each on average. These counts move charge from anions to cations, so they compare only between sites with like neighbours, and to about 0.03 electron. In our tests an imbalance of under 0.2 electron followed the gradient poorly. In a few test crystals an s electron was worth about +3.6 mm/s of shift, and a p electron −0.4."]}, "run_times": {"this_property": ["r²SCAN single point with electric field gradients (11 atoms, 147 k-points): 19 s on 4 vCPUs (AMD EPYC).", "r²SCAN single point (11 atoms, 147 k-points): 29 s on 4 vCPUs (AMD EPYC).", "Together these used 3.2 vCPU-minutes."]}}